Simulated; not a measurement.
{"formula": "SnS", "space_group": "Amm2", "property": "Mössbauer parameters", "of": {"nucleus": "119Sn"}, "method": {"name": "r²SCAN+rVV10", "program": "dft", "known_error": "In our tests its isomer shifts missed 27 measured ones by 0.12 mm/s on average, and its splittings were typically a quarter off, and too large for tin(II)."}, "notes": ["The parameters are for atoms at rest. Velocities are for the γ ray of 23.87 keV. The splitting has the sign of eQVzz, for the excited level's tabulated quadrupole moment Q of −132 mb (Stone, IAEA, INDC(NDS)-0833, 2021). A site's number counts its element's sites in the structure's order.", "The isomer shift is against CaSnO₃ or SnO₂, from the density at the nucleus by a straight line that is fitted to the measured shifts of 27 sites. How well it ranks similar crystals hasn't been tested.", "Spin–orbit coupling is left out, which can move the gradients at and beside Sn. In our tests it moved some heavy elements' by next to nothing, and Bi's in Bi₂Se₃ by over half.", "Where the asymmetry is near 1, the signs and Vzz's axis say little."], "values": {"sites": {"Sn1": {"isomer_shift_mm_per_s": 3.13, "quadrupole_splitting_mm_per_s": 0.77, "Vzz_1e21_V_per_m2": -9.23, "asymmetry": 0.02, "Vzz_axis": "along c"}, "Sn2": {"isomer_shift_mm_per_s": 3.14, "quadrupole_splitting_mm_per_s": -1.32, "Vzz_1e21_V_per_m2": 14.4, "asymmetry": 0.82, "Vzz_axis": "at 74° to its shortest bond (to S)"}}, "mean_isomer_shift_mm_per_s": 3.14}, "structure": {"cell": {"a": 3.914, "b": 9.402, "c": 8.357}, "sites": [["Sn", "2a", 0, 0, 0], ["Sn", "4e", 0.5, 0.2137, 0.2483], ["S", "2b", 0.5, 0, 0.7865], ["S", "4d", 0, 0.2049, 0.4513]], "relaxed_in": "r²SCAN+rVV10", "starting_structure": "a calculated one from the Alexandria database"}, "ground_state": {"method": "r²SCAN+rVV10", "program": "dft", "energy_above_hull_meV_per_atom": 96, "magnetic_order": "none"}, "notes_on_the_results": {"notes": ["By Löwdin's projections, Sn1's valence shell holds 1.73 s and 1.87 p electrons, of which the p orbital along the axis of Vzz holds 0.70 electrons, and the two across it 0.58 each on average; Sn2's valence shell holds 1.72 s and 1.82 p electrons, of which the p orbital along the axis of Vzz holds 0.52 electrons, and the two across it 0.65 each on average. These counts move charge from anions to cations, so they compare only between sites with like neighbours, and to about 0.03 electron. In our tests an imbalance of under 0.2 electron followed the gradient poorly. In a few test crystals an s electron was worth about +3.6 mm/s of shift, and a p electron −0.4.", "The remaining notes are on the crystal's structure and ground state.", "The crystal lies 96 meV per atom above another structure of this formula, a measured one (COD 8104281) in space group Pnma."]}, "run_times": {"this_property": ["r²SCAN+rVV10 single point with electric field gradients, 2 runs (6 atoms): 12 s (1,200 k-points) and 18 s (2,600 k-points) on 16 vCPUs (AMD EPYC).", "r²SCAN+rVV10 single point (6 atoms, 576 k-points): 40 s on 4 vCPUs (Intel Xeon).", "Together these used 11 vCPU-minutes."]}}